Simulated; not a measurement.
{"step": "O–H → H on another O, sought towards the channel's middle, in a cell of charge +1", "site": "one of the stack's own O atoms", "place": "1.0 Å into the amorphous HfO₂ from interface 1, amorphous InGaZn₄O₇ under amorphous HfO₂", "stack": "amorphous HfO₂ on amorphous InGaZn₄O₇", "series": ["a proton's hop in amorphous HfO₂, towards the channel's middle, in a stack of amorphous HfO₂ on amorphous InGaZn₄O₇, by its depth at interface 1, amorphous InGaZn₄O₇ under amorphous HfO₂"], "model": "The clean cell has 263 atoms and is 11.0 × 11.0 Å in the plane. It repeats 14 Å of amorphous InGaZn₄O₇ and 12 Å of amorphous HfO₂, with no vacuum. The periodic stack has 14 Å of amorphous InGaZn₄O₇ and 12 Å of amorphous HfO₂, with two abrupt interfaces and no hydrogen. Both glasses were melted and quenched together, with walls to keep their cations from mixing, on the learned potential NEP89, and then annealed on the learned potential PET-MAD, while a restraint kept the layers from polarising along the normal. This one was chosen from 10 that r²SCAN relaxed, by their energies, gaps, built-in fields and odd coordinations. r²SCAN aged it by keeping whichever of 560 local disturbances lowered it, and relaxed its atoms and its period at a fixed area. It is one model of many possible local structures.", "method": "Plane-wave PAW DFT in our DFT code, with waves that fade out about a cutoff of 510 eV and end at 561, the one k-point (¼, ¼, ¼) and 0.01 eV of Gaussian smearing. A model of springs sketched routes for this step, with its possible partners and the sides from which they meet. A learned potential followed those, and proposed 2 routes. The meta-GGA r²SCAN took a single point at each one's top, and relaxed the ends of each, with all atoms free in a fixed lattice. It ran a climbing-image nudged elastic band of five inner images on 1 of them. The screened hybrid HSE06 then relaxed that route's ends and band again. The values in the double range-separated hybrid HISS are single points on HSE06's structures. A charge's periodic images are removed by this study's own solution of Komsa and Pasquarello's model for layered dielectrics. A band edge is the bulk's in the same functional, lined up by the potential in its layer. Every functional's start, top and end were solved with a search for lower electronic states. This is one step at one site of one model, and another mechanism can be lower. The energies have no vibrations, tunnelling or temperature.", "known_errors": "Against 10 measured activation energies of H₂'s reaction with dangling bonds and of the H's loss, with zero-point terms, HSE06 was 0.35 eV off on average (16% of their size). That missed our marks, but beat predicting no change between like cases. The others' mean misses were: HISS 0.36 eV (17%), r²SCAN 0.39 eV (18%). At the Si and Ge of a channel, its barriers counted from H₂ in the gas were on average 0.33 eV too low (21%), and its energies to free an H atom 0.48 eV too high (18%). Some of the measured barriers count from H₂ dissolved in the oxide, which could move that first error by 0.1 eV (6%) either way. Those are all in Si, SiGe, SiC or SiO₂, and no other material's, passivant's or step's energy was checked. In 162 cases drawn at random, a wider search from another seed found a top over 0.1 eV lower in r²SCAN for 11, by up to 1.05 eV (65% of its barrier). In 124 cases, VASP's r²SCAN barrier on the same structures differed by 0.01 eV on average (0.9%).", "conventions": "The reaction energy is the end's less the start's. Each is this route's own local minimum, with the reactants or the products side by side, and their lowest form can lie well under it. Atoms keep their numbers in the clean stack, but for added ones and the site's own H, which follow those, and z runs across the layers. Each near atom is given in one periodic image, so a bond may cross the cell's edge. An IAO charge is an atom's charge in our DFT code's intrinsic atomic orbitals. This thin cell's gap is wider than the bulk's, so it can hold a carrier on atoms that it would leave in a thick layer.", "bonds_in_HSE06": {"broken": ["Zn29–O243", "O191–H264"], "formed": ["O131–Hf175", "O243–H264"]}, "barrier_eV": {"HSE06": 0.26, "HISS": 0.32, "r²SCAN": 0.24}, "reverse_barrier_eV": {"HSE06": 0.34, "HISS": 0.4, "r²SCAN": 0.33}, "reaction_energy_eV": {"HSE06": -0.08, "HISS": -0.07, "r²SCAN": -0.09}, "agreement_of_the_functionals": {"spread_of_the_barrier": "0.08 eV, or 31% of HSE06's barrier", "all_give_the_reaction_energy_one_sign": true}, "paths": {"HSE06": {"distance_along_it_angstrom": [0.0, 0.59, 1.14, 1.68, 2.11, 2.5, 2.93], "uncorrected_energy_eV": [0.0, 0.12, 0.23, 0.26, 0.04, -0.03, -0.05], "lengths_angstrom": {"Zn29–O243": [2.16, 2.26, 2.36, 2.51, 2.57, 2.64, 2.65], "O131–Hf175": [3.07, 3.04, 3.0, 2.87, 2.67, 2.4, 2.28], "O191–H264": [0.97, 0.97, 0.99, 1.12, 1.53, 1.61, 1.62], "O243–H264": [2.55, 2.12, 1.66, 1.29, 1.0, 0.99, 0.98]}}, "r²SCAN": {"distance_along_it_angstrom": [0.0, 0.42, 0.81, 1.26, 1.64, 2.1, 2.65], "uncorrected_energy_eV": [0.0, 0.06, 0.18, 0.23, 0.25, 0.02, -0.06], "lengths_angstrom": {"Zn29–O243": [2.15, 2.23, 2.3, 2.41, 2.5, 2.57, 2.65], "O131–Hf175": [3.05, 3.02, 2.99, 2.94, 2.83, 2.61, 2.28], "O191–H264": [0.98, 0.97, 0.97, 1.01, 1.11, 1.53, 1.62], "O243–H264": [2.54, 2.27, 1.92, 1.58, 1.33, 1.01, 0.99]}}}, "hydrogen's_vibrations_in_r²SCAN": {"moving_atoms_with_all_others_held": ["H264"], "harmonic_modes_per_cm": {"start": [852, 922, 3441], "top": [693, 1366, 1522], "end": [1001, 1196, 3044]}, "note": "The top's unstable mode needs atoms that are held here, so it isn't among these, and the top's zero-point term keeps a mode too many.", "zero_point_energy_to_add_eV": {"barrier": {"H": -0.101, "D": -0.072}, "reverse_barrier": {"H": -0.103, "D": -0.073}, "reaction_energy": {"H": 0.002, "D": 0.001}}}, "rates": {"about": "Estimates as (kT/h) exp(−barrier/kT), with any zero-point term above, and with no entropy or tunnelling. They are for atoms that already lie as at that end, so the supply of a reactant isn't in them. A barrier under 0.15 eV has none, nor has a path with no top between its ends, or an end that is held or that lies over a dip. The isotope ratio is from the harmonic partition functions of the modes above. An error of 0.1 eV is a factor of 18 at 125 °C, and of 6 at 400 °C.", "forward at 125 °C": {"log10_per_second": {"HSE06": 10.9, "HISS": 10.1}, "spread_in_decades": 0.8, "rate_over_that_with_D_for_every_moving_H": 2.4}, "forward at 400 °C": {"log10_per_second": {"HSE06": 12.0, "HISS": 11.5}, "spread_in_decades": 0.5, "rate_over_that_with_D_for_every_moving_H": 1.6}, "reverse at 125 °C": {"log10_per_second": {"HSE06": 9.9, "HISS": 9.2, "r²SCAN": 10.0}, "spread_in_decades": 0.8, "rate_over_that_with_D_for_every_moving_H": 2.3}, "reverse at 400 °C": {"log10_per_second": {"HSE06": 11.4, "HISS": 10.9, "r²SCAN": 11.4}, "spread_in_decades": 0.5, "rate_over_that_with_D_for_every_moving_H": 1.5}}, "electrons_in_HSE06": {"gap of amorphous InGaZn₄O₇, eV": 2.47, "start": {"iao_charges": {"H264": 0.38, "O191": -0.82, "O243": -0.96}}, "top": {"iao_charges": {"H264": 0.33, "O191": -0.87, "O243": -0.9}}, "end": {"iao_charges": {"H264": 0.33, "O191": -0.92, "O243": -0.86}}}, "ends_in_HSE06": {"start": [{"atom": "H264", "bonds_angstrom": {"O191": 0.972}}, {"atom": "O191", "bonds_angstrom": {"H264": 0.972, "Hf167": 2.174, "Zn29": 2.194, "Hf150": 2.205}, "bond_angles_degrees": [94.3, 101.7, 102.1, 105.3, 122.9, 123.6]}, {"atom": "O243", "bonds_angstrom": {"Hf175": 1.984, "Zn36": 2.071, "Hf174": 2.119, "Zn29": 2.156}, "bond_angles_degrees": [83.4, 96.7, 97.2, 103.8, 127.1, 128.4]}], "end": [{"atom": "H264", "bonds_angstrom": {"O243": 0.984}}, {"atom": "O191", "bonds_angstrom": {"Zn29": 2.032, "Hf167": 2.075, "Hf150": 2.113}, "bond_angles_degrees": [101.2, 116.4, 139.9]}, {"atom": "O243", "bonds_angstrom": {"H264": 0.984, "Zn36": 2.082, "Hf175": 2.179, "Hf174": 2.234}, "bond_angles_degrees": [92.7, 98.4, 100.9, 110.3, 122.0, 134.2]}]}, "near_atoms_in_HSE06_angstrom": {"start": {"H264": [-0.94, 0.86, 0.38], "O191": [-0.03, 1.17, 0.52], "O243": [0.08, -1.26, -0.61], "Zn29": [0.65, 0.62, -1.49], "Hf150": [0.55, 0.07, 2.35], "O195": [-1.01, -1.21, 1.84], "O245": [2.18, -0.74, 1.13], "Hf175": [-1.72, -1.83, 0.02], "O116": [2.31, -0.48, -1.77], "Hf174": [1.92, -2.25, -0.27], "O236": [-2.83, -0.16, -0.26], "O68": [-0.6, 0.09, -2.95], "Zn36": [-0.15, -1.84, -2.58], "Zn24": [-2.36, 1.0, -1.93], "O129": [-1.45, 2.62, -1.15], "Hf167": [-0.27, 3.33, 0.47], "O80": [0.12, 1.72, 3.42], "O220": [-1.86, -2.68, -1.97], "O234": [2.41, 2.0, 2.03], "O190": [0.84, -3.55, -1.48], "O241": [1.65, 3.63, -0.22], "O192": [-2.21, 3.47, 1.21], "O131": [-4.55, -2.98, 0.23]}, "top, those over 0.1 Å from the start": {"H264": [0.0, 0.0, 0.0], "O191": [0.19, 1.03, 0.41], "O243": [0.0, -1.19, -0.5], "Zn29": [0.79, 0.88, -1.66], "Hf175": [-1.82, -1.89, 0.04], "O236": [-2.95, -0.26, -0.29], "Zn36": [-0.13, -1.76, -2.53], "Zn24": [-2.33, 0.94, -1.85], "Hf167": [-0.26, 3.12, 0.51], "O192": [-2.19, 3.34, 1.22]}, "end, those over 0.1 Å from the start": {"H264": [-0.05, -0.46, -0.12], "O191": [0.21, 1.06, 0.4], "O243": [-0.06, -1.38, -0.47], "Zn29": [0.76, 0.9, -1.55], "Hf150": [0.44, 0.03, 2.23], "O195": [-1.17, -1.28, 1.81], "Hf175": [-2.08, -2.0, 0.07], "O236": [-2.94, -0.19, -0.33], "O68": [-0.52, 0.12, -2.88], "Zn24": [-2.25, 0.89, -1.87], "Hf167": [-0.25, 3.07, 0.53], "O80": [0.05, 1.69, 3.29], "O234": [2.5, 2.07, 2.05], "O192": [-2.18, 3.31, 1.24], "O131": [-4.24, -2.7, 0.28]}}, "run_times": ["r²SCAN relaxation in our DFT code (263 atoms): 108 s on 16 vCPUs (AMD EPYC).", "r²SCAN single point with a search for lower states in our DFT code, 4 runs (263 to 264 atoms): 173 to 321 s each on 32 vCPUs (AMD EPYC).", "sketches of the reaction's routes from a model of springs: 4 s on 2 vCPUs (AMD EPYC).", "searches for saddles and their ends with a learned potential, and not DFT (264 atoms): 18 s on one shared H100.", "r²SCAN single point in our DFT code, 2 runs (264 atoms): 113 to 126 s each on 16 vCPUs (AMD EPYC).", "r²SCAN relaxation of a reaction's end in our DFT code, 4 runs (264 atoms): 253 to 326 s each on 16 vCPUs (AMD EPYC).", "r²SCAN elastic band in our DFT code (264 atoms): 937 s on 32 vCPUs (Intel Xeon).", "HSE06 relaxation in our DFT code (263 atoms): 42 s on one H200.", "HSE06 single point with a search for lower states in our DFT code (263 atoms): 1,211 s on 32 vCPUs (AMD EPYC).", "HSE06 relaxation of a reaction's end in our DFT code, 2 runs (264 atoms): 30 to 37 s each on one H200.", "HSE06 elastic band in our DFT code (264 atoms): 117 s on one H200.", "HSE06 single point with a search for lower states in our DFT code, 2 runs (264 atoms): 63 to 76 s each on one H200.", "HSE06 single point with a search for lower states in our DFT code (264 atoms): 64 s on one H100.", "HISS single point with a search for lower states in our DFT code, 2 runs (264 atoms): 100 to 127 s each on one H200.", "HISS single point with a search for lower states in our DFT code (263 atoms): 1,617 s on 32 vCPUs (AMD EPYC).", "HISS single point with a search for lower states in our DFT code (264 atoms): 99 s on one H100.", "r²SCAN displacements of hydrogen in our DFT code, 3 runs (264 atoms): 375 to 430 s each on 16 vCPUs (AMD EPYC)."]}